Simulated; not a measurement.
{"formula": "Y6Si2SbTe3", "space_group": "C2/m", "property": "orbital make-up of the electronic states", "method": {"name": "r²SCAN+rVV10, with Löwdin's projections of the states", "program": "our DFT code", "known_error": "In our tests on 61 crystals, our DFT code and VASP agreed within 0.05 eV on a centre and 1 point on a share nine times in ten, but another choice of orbitals often changes a share by 10 to 60% of itself, and typically moves a centre by 0.1 eV, or by 0.3 for an early metal's d and 0.7 for a metal's p."}, "notes": ["Our DFT code projects the states on free atoms' orbitals, made orthogonal by Löwdin's method, and our own script averages over energy, so counts and shares are approximate.", "A shell's centre is the mean energy of the middle 80% of its filled states, over all its element's atoms, and its marks are the means around their 10% and 90% points. Its count includes its share of the bonds, so a formally empty shell has one too.", "Energies are from the Fermi level, and states are counted down to −17 eV. A shell may have gaps between its marks, so its centre is a mean and needn't be a level. Weight in a distant band can pull a mark far out, and the centre too.", "Densities of states are of both spins, and are converged to about 5%, except beside narrow peaks and in dips. Those at the Fermi level are averaged over about 0.1 eV, so beside a steep edge they take in its tail.", "The rest of the states lies in shells that aren't named, such as most elements' outer s, or in no orbital, as between the atoms. Most metals' empty p shells aren't projected on, so their neighbours' counts and shares take in part of that weight.", "The d shell of Y is wide enough to take in part of the neighbours' states, so its weight in the filled states and at the Fermi level can be too high.", "These states are calculated without spin–orbit coupling, which would split Sb 5p and Te 5p."], "structure": {"cell": {"a": 18.787, "b": 4.261, "c": 8.646, "beta": 104}, "sites": [["Y", "4i", 0.1676, 0, 0.1101], ["Y", "4i", 0.1744, 0, 0.5671], ["Y", "4i", 0.4882, 0, 0.7492], ["Si", "4i", 0.3322, 0, 0.6646], ["Sb", "2a", 0, 0, 0], ["Te", "2c", 0, 0, 0.5], ["Te", "4i", 0.3369, 0, 0.166]], "relaxed_in": "r²SCAN+rVV10", "starting_structure": "a calculated one from the Alexandria database"}, "values": {"filled_shells": {"Y 4d": {"electrons_per_atom": 2.0, "centre_eV": -2.87, "lower_mark_eV": null, "upper_mark_eV": -0.9}, "Si 3p": {"electrons_per_atom": 3.3, "centre_eV": -1.75, "lower_mark_eV": -3.2, "upper_mark_eV": -1.1}, "Sb 5s": {"electrons_per_atom": 1.5, "centre_eV": -9.71, "lower_mark_eV": -9.9, "upper_mark_eV": -8.8}, "Sb 5p": {"electrons_per_atom": 3.9, "centre_eV": -2.73, "lower_mark_eV": -4.3, "upper_mark_eV": -1.7}, "Te 5s": {"electrons_per_atom": 1.7, "centre_eV": -12.19, "lower_mark_eV": -12.6, "upper_mark_eV": -11.6}, "Te 5p": {"electrons_per_atom": 4.6, "centre_eV": -3.84, "lower_mark_eV": -4.9, "upper_mark_eV": -2.4}}, "states_at_the_fermi_level_per_eV_per_atom": 0.2, "mean_states_per_eV_per_atom_in_ranges_from_the_fermi_level": {"−1.5 to 0 eV": 0.35, "−0.3 to 0 eV": 0.17, "0 to 0.3 eV": 0.29, "0 to 1.5 eV": 0.43}, "shares_at_the_fermi_level_percent": {"Y 4d": 81, "Te 5p": 6, "Si 3p": 6, "Sb 5p": 3, "the rest": 5}, "states_at_the_fermi_level_per_eV_per_atom_of_its_element": {"Y 4d": 0.33, "Si 3p": 0.068, "Sb 5s": 0.001, "Sb 5p": 0.06, "Te 5s": 0.001, "Te 5p": 0.046}}, "ground_state": {"method": "r²SCAN+rVV10", "program": "our DFT code", "energy_above_hull_meV_per_atom": 4, "magnetic_order": "none"}, "notes_on_the_results": {"notes": ["Part of Y 4d lies far down, among the s bands, which pull its lower mark down to −7.8 eV, so that isn't given as a value.", "Within 1.5 eV of the Fermi level the density of states, per eV and atom and averaged over about 0.1 eV, is highest (1.06) at the lower end of that range. Within 1.5 eV of the Fermi level it is lowest (0.096) at −0.60 eV."]}, "run_times": {"this_property": ["Our DFT code, r²SCAN+rVV10 single point with density of states (12 atoms, 405 k-points, 2,048-point k-mesh for the density of states): 1.8 min on 16 vCPUs (AMD EPYC)."]}}